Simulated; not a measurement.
{"formula": "Hf2TiFe", "space_group": "Imm2", "property": "electric field gradients and quadrupole couplings", "method": {"name": "r²SCAN", "program": "dft", "known_error": "In our tests on 74 crystals, none a known magnet or with a U, 83 quadrupole couplings lay typically 10% from the measured ones, but small ones can be far off, and in four salts with nearly degenerate d orbitals Fe's Mössbauer splittings were mostly 1.6 to 3 times too large."}, "notes": ["The gradients are for atoms at rest. Vzz is the tensor's principal value of largest size. A coupling is the size of eQVzz/h, for the isotope's tabulated quadrupole moment Q (Stone, IAEA, INDC(NDS)-0833, 2021). A site's number counts its element's sites in the structure's order.", "Spin–orbit coupling is left out, which can move the gradients at and beside Hf. In our tests it moved some heavy elements' by next to nothing, and Bi's in Bi₂Se₃ by over half.", "The remaining notes are on the crystal's structure and ground state.", "r²SCAN puts the magnetic metals Cr, Fe and Co too low in energy beside many of their compounds, so one that has been made can seem unstable, most of all where that element is among its competing phases.", "r²SCAN can give a metal moments that are too large, or that the real one lacks, and can choose the wrong order."], "caution": "Some of these results are doubtful; see the notes after them.", "values": {"sites": {"Hf1": {"Vzz_1e21_V_per_m2": 19.9, "asymmetry": 0.2, "isotope": "177Hf", "quadrupole_coupling_size_MHz": 1621, "highest_NQR_line_MHz": 346}, "Hf2": {"Vzz_1e21_V_per_m2": -11.3, "asymmetry": 0.77, "isotope": "177Hf", "quadrupole_coupling_size_MHz": 923, "highest_NQR_line_MHz": 185}, "Ti": {"Vzz_1e21_V_per_m2": 3.31, "asymmetry": 0.28, "Vzz_axis": "along b", "isotope": "49Ti", "quadrupole_coupling_size_MHz": 19.8, "highest_NQR_line_MHz": 4.2}, "Fe": {"Vzz_1e21_V_per_m2": 1.85, "asymmetry": 0.49}}}, "structure": {"cell": {"a": 3.201, "b": 4.653, "c": 9.509}, "sites": [["Hf", "2a", 0, 0, 0], ["Hf", "2b", 0, 0.5, 0.2162], ["Ti", "2a", 0, 0, 0.4254], ["Fe", "2b", 0, 0.5, 0.7253]], "relaxed_in": "r²SCAN", "starting_structure": "a calculated one from the Alexandria database"}, "ground_state": {"method": "r²SCAN", "program": "dft", "energy_above_hull_meV_per_atom": 78, "magnetic_order": "antiferromagnetic"}, "notes_on_the_results": {"notes": ["At Hf1, Hf2 and Fe, a coarser mesh of k-points may change the gradient by up to a quarter, or by 0.04 × 10²¹ V/m² where it is small.", "The gradients are those of the magnetic state, whose order, uneven filling of the orbitals or slight distortion can give a site a gradient or an asymmetry that the structure's symmetry forbids. Where it makes a site's atoms differ, the largest is given. Vzz runs from +3.05 to +3.31 at Ti, from +18.5 to +19.9 at Hf1, from −11.3 to −10.9 at Hf2 and from +1.76 to +1.85 at Fe. An NQR line leaves out the hyperfine field of that order, which would split it."]}, "run_times": {"this_property": ["r²SCAN single point with electric field gradients, 2 runs (16 atoms, spin-polarised): 7.3 min (320 k-points) and 18 min (720 k-points) on 16 vCPUs (Intel Xeon)."]}}